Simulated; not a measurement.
{"formula": "CeAm2Po3", "space_group": "Immm", "property": "plasma frequency and Fermi velocity", "method": {"name": "r²SCAN+rVV10", "program": "The DFT code and BoltzTraP2 26.3.1", "known_error": "In our tests on 28 metals, its plasma frequencies missed the measured ones by 13% in the median and were mostly too high, most of all in the magnets Fe and FeSn, at 1.7 and 2.6 times the measured."}, "notes": ["BoltzTraP2 interpolated the bands from 608 irreducible k-points. The sums over the Fermi surface are at 300 K, without spin–orbit coupling. The plasma frequency is Drude's, unscreened. All electrons are taken to have one mean free path λ, which isn't calculated. Correlations that make electrons heavier are left out.", "In reality an actinide's 5f bands are much changed by spin–orbit coupling and by correlation, which are left out, so these figures are only a rough guide wherever those bands reach the Fermi level.", "These are the figures of the magnetic order that is given, and can change much with that order.", "Where Ce's 4f states lie at the Fermi level, their correlation can make the real velocity and plasma frequency far lower.", "The remaining notes are on the crystal's structure and ground state.", "One compound that might be among its lowest competing phases, Ce₂Po (structure by analogy, space group Pnma, with 36 atoms in its primitive cell), went uncalculated, so the energy above the hull may be too low.", "Nearly all the compounds of Am and Po from which the hull is built are copies of like elements' compounds, so a missing competing phase is likelier than usual.", "r²SCAN leaves the 4f electron of trivalent Ce at the Fermi level, which can make an insulator a metal. A partly filled 4f shell has several states in r²SCAN, and a calculation can end in one that is up to 0.1 eV per atom above the lowest.", "A partly filled 5f shell has several states in r²SCAN, and a calculation can end in one that is up to 0.1 eV per atom above the lowest, with another gap and another ranking of the magnetic orders. In our tests, r²SCAN's volumes for metals with moments on americium ran from 4 to 15% too large. In our tests against measurement, r²SCAN bound trivalent americium too weakly, by about 0.8 eV for each Am atom, and tetravalent by 0.4. So it can make americium divalent where it really isn't.", "The ground state's moments on americium are the spins alone, without the orbital moments that spin–orbit coupling brings. In trivalent americium, the usual kind, the orbital moment cancels the spin, so americium may really have no moment.", "DFT can miss strong correlation in the 5f bands of americium, so the real states at the Fermi level may be quite different.", "r²SCAN+rVV10 can give a metal moments that are too large, or that the real one lacks, and can choose the wrong order."], "caution": "The crystal's structure or ground state is in some doubt; see the notes after the results.", "structure": {"cell": {"a": 4.648, "b": 6.577, "c": 13.973}, "sites": [["Ce", "2a", 0, 0, 0], ["Am", "4i", 0, 0, 0.3329], ["Po", "2d", 0.5, 0, 0.5], ["Po", "4j", 0.5, 0, 0.1671]], "relaxed_in": "r²SCAN+rVV10", "starting_structure": "a guess, made by putting other elements into another crystal's structure, with its cell estimated from like compounds, by learned potentials and a fit to DFT's volumes"}, "values": {"plasma_frequency_eV": 1.71, "rms_fermi_velocity_1e5_m_per_s": 2.35, "resistivity_times_mean_free_path_1e-16_ohm_m2": 51.1, "lowest_plasma_frequency_eV": 1.05, "highest_plasma_frequency_eV": 2.15, "resistivity_times_mean_free_path_along_best_axis_1e-16_ohm_m2": 36.5, "resistivity_times_mean_free_path_along_worst_axis_1e-16_ohm_m2": 107}, "ground_state": {"method": "r²SCAN+rVV10", "program": "dft", "energy_above_hull_meV_per_atom": 0, "magnetic_order": "antiferromagnetic"}, "notes_on_the_results": {"notes": ["The plasma frequency is 2.15 eV along b, 1.75 along a and 1.05 along c, with a root mean square of 1.71. On their own k-mesh, these sums have 0.72 states per eV and atom at the Fermi level.", "The resistivity times λ is 36.5 × 10⁻¹⁶ Ω m² along b, 45.5 along a and 107 along c, with a harmonic mean of 51.1.", "The remaining notes are on the crystal's structure and ground state.", "In its magnetic order, a distortion shifts atoms by up to 0.01 Å, which is averaged out in the structure that is given."]}, "run_times": {"this_property": ["r²SCAN+rVV10 single point with band energies, 8 runs (12 atoms, 216 k-points, spin-polarised): from 2.7 min (bands at 42 k-points) to 6.5 min (bands at 320 k-points) on 16 vCPUs (AMD EPYC), summing to 38 min.", "BoltzTraP2, band interpolation and Boltzmann transport, 4 runs (12 atoms, 14 bands): from 3 s (240 irreducible k-points) to 8 s (608 irreducible k-points) on 4 vCPUs (AMD EPYC), summing to 20 s.", "Together these used 10 vCPU-hours."]}}